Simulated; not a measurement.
{"formula": "Ni4Ga3Al", "space_group": "R3", "property": "optical response and colour of a metal", "method": {"name": "r²SCAN", "program": "dft", "known_error": "In our tests on 21 metals, its reflectance near 633 nm missed the measured one by 4 percentage points in the median, but by 19 to 28 in copper, TiN and AuAl₂, and in an earlier test by 38 in VN."}, "notes": ["The spectrum is that of independent particles, without local fields or spin–orbit coupling. The free electrons' damping isn't calculated, but taken as 0.1 eV. The transitions between bands are smeared by 0.1 eV, and their lifetimes, which would smooth peaks and dips, are left out.", "A reflectance is a flat surface's at normal incidence, and the colour is that of its mirror reflection in daylight. They and ε are means over polarisations. The film is free-standing and has that mean ε, and the sunlight is AM1.5G. The sphere is far smaller than the wavelength, and a value for a range is a mean over photon energy. The dip is the lowest clear local minimum from 390 to 750 nm, and its place is only rough.", "The lowest plasmon is taken as the first energy at which ε₁ rises through zero with an ε₂ under 2, or under 5 if that zero is sharp. The strongest peak of energy loss can lie far higher. Over 8 eV ε₁ often grazes zero, so the plasmon can be many eV wide, and another zero could have counted. Its energy hasn't been tested against measurement."], "values": {"unscreened_plasma_energy_of_free_electrons_eV": 3.16, "least_unscreened_plasma_energy_over_polarisations_eV": 3.1, "polarisation_of_plasmon_and_onset": "none, as they are those of the mean ε", "lowest_plasmon_eV": 17.84, "interband_onset_eV": null, "reflectance_percent": {"450 nm": 49, "550 nm": 55, "633 nm": 52, "650 nm": 50}, "permittivity_at_633_nm": {"ε1": 7.5, "ε2": 23}, "dip_in_reflectance": {"wavelength_nm": 670, "reflectance_percent": 49}, "interband_ε2": {"0.5 eV": 38, "0.75 eV": 50, "1 eV": 36, "1.25 eV": 32, "1.5 eV": 27, "2 eV": 24, "3 eV": 14, "5 eV": 11}, "colour_CIELAB": {"L*": 78, "a*": -2, "b*": 4, "C*": 4}, "sunlight_absorbed_by_an_opaque_piece_percent": 44, "daylight_through_a_10_nm_film_percent": 20, "width_of_hyperbolic_range_eV": 0.0, "absorption_of_a_small_sphere_in_water_um2_per_um3": {"400 to 700 nm": 14, "700 to 1350 nm": 4.9}, "mean_interband_ε2_from_800_to_2500_nm": 39}, "structure": {"cell": {"a": 6.491, "c": 7.992}, "sites": [["Ni", "3a", 0, 0, 0], ["Ni", "9b", 0.0245, 0.7624, 0.4748], ["Ga", "9b", 0.1018, 0.3932, 0.9089], ["Al", "3a", 0, 0, 0.7006]], "relaxed_in": "r²SCAN", "starting_structure": "a calculated one from the Open Quantum Materials Database"}, "ground_state": {"method": "r²SCAN", "program": "dft", "energy_above_hull_meV_per_atom": 13, "magnetic_order": "none"}, "notes_on_the_results": {"notes": ["The free electrons' plasma energy is 3.16 eV (3.2 across c and 3.1 along c). The mean ε₁ first rises through zero at 0.40 eV, but with an ε₂ of 35 that is too damped to count as a plasmon. The lowest zero that is sharp, or has little loss, is the plasmon at 17.84 eV.", "Up to 8 eV, the mean ε₂ of the transitions between bands has local peaks of 56 at 0.7 eV and 15 at 4.1 eV. It is already over 1 at 0.3 eV, the lowest energy that is looked at, so no onset is given. A clear window, in which it stays under 1 just above the plasmon, is looked for only where the plasmon lies under 5 eV.", "Between 0.5 and 5 eV, a small sphere of it in water absorbs with its most prominent peak at 3.64 eV, where its cross-section for each volume is 31 μm² per μm³ and ε is 1.6 + 10i. By 5 eV that cross-section has risen further, to 44. The sphere's plasmon needs ε₁ near −3.5 and a small ε₂.", "From 2.22 eV to 2.62 eV, ε₁ is negative for one polarisation and positive for another, and that is the widest of several such stretches. But to count as hyperbolic it has to be larger in size than ε₂ in both, and no such range is 0.05 eV wide. Within that stretch it comes nearest at 2.53 eV, where ε is −1.5 + 19i across c and 1.4 + 19i along c."]}, "run_times": {"this_property": ["r²SCAN single point with independent-particle optics (8 atoms, 648 k-points, 111 bands, k·p interpolation between the k-points): 2.6 min on 4 vCPUs (AMD EPYC)."]}}